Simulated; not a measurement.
{"formula": "CaRuVO6", "space_group": "P-31c", "property": "band gap", "method": {"name": "HSE06, without phonons or spin–orbit coupling", "program": "dft", "known_error": "In our one test on a magnet of a 4d or 5d metal HSE06's gap was about 2 eV wider than the measured one, and in 44 magnetic insulators of 3d metals it missed by 0.7 eV on average."}, "notes": ["Whether the gap is direct is judged in the zone of the magnetic cell, which is twice as large as the crystal's primitive cell and folds its bands.", "The remaining notes are on the crystal's structure and ground state.", "A non-collinear magnetic order, of which none was calculated, may be lower.", "r²SCAN can choose the wrong magnetic order, or give one to a crystal that really has none."], "caution": "The crystal's structure or ground state is in some doubt; see the notes after the results.", "structure": {"cell": {"a": 5.047, "c": 9.973}, "sites": [["Ca", "2b", 0, 0, 0], ["Ru", "2c", "1/3", "2/3", 0.25], ["V", "2d", "2/3", "1/3", 0.25], ["O", "12i", 0.0096, 0.3773, 0.6453]], "relaxed_in": "r²SCAN", "starting_structure": "a calculated one from the Alexandria database"}, "values": {"band_gap_eV": 2.42, "gap_type": "indirect", "least_direct_gap_eV": 2.46}, "ground_state": {"method": "r²SCAN", "program": "dft", "energy_above_hull_meV_per_atom": 67, "band_gap_eV": 1.17, "magnetic_order": "antiferromagnetic"}, "notes_on_the_results": {"notes": ["The remaining notes are on the crystal's structure and ground state.", "The ground state leaves out spin–orbit coupling, which is strong on Ru, and can change or remove the moments, and with them the order and any gap."]}, "run_times": {"this_property": ["HSE06 single point with band energies (36 atoms, 16 k-points, bands at 8 k-points, spin-polarised): 2.1 min on 16 vCPUs (AMD EPYC)."]}}